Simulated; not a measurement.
{"formula": "ScMgZr2", "space_group": "Pmm2", "property": "plasma frequency and Fermi velocity", "method": {"name": "r²SCAN", "program": "The DFT code and BoltzTraP2 26.3.1", "known_error": "In our tests on 28 metals, its plasma frequencies missed the measured ones by 13% in the median and were mostly too high, most of all in the magnets Fe and FeSn, at 1.7 and 2.6 times the measured."}, "notes": ["BoltzTraP2 interpolated the bands from 913 irreducible k-points. The sums over the Fermi surface are at 300 K, without spin–orbit coupling. The plasma frequency is Drude's, unscreened. All electrons are taken to have one mean free path λ, which isn't calculated. Correlations that make electrons heavier are left out."], "values": {"plasma_frequency_eV": 2.68, "rms_fermi_velocity_1e5_m_per_s": 2.95, "resistivity_times_mean_free_path_1e-16_ohm_m2": 21.4, "lowest_plasma_frequency_eV": 1.89, "highest_plasma_frequency_eV": 3.6, "resistivity_times_mean_free_path_along_best_axis_1e-16_ohm_m2": 12.5, "resistivity_times_mean_free_path_along_worst_axis_1e-16_ohm_m2": 38.2}, "structure": {"cell": {"a": 3.24, "b": 4.419, "c": 6.537}, "sites": [["Sc", "1a", 0, 0, 0], ["Mg", "1d", 0.5, 0.5, 0.2582], ["Zr", "1a", 0, 0, 0.5236], ["Zr", "1d", 0.5, 0.5, 0.7448]], "relaxed_in": "r²SCAN", "starting_structure": "a calculated one from the Alexandria database"}, "ground_state": {"method": "r²SCAN", "program": "dft", "energy_above_hull_meV_per_atom": 78, "magnetic_order": "none"}, "notes_on_the_results": {"notes": ["The plasma frequency is 3.60 eV along a, 2.26 along b and 1.89 along c, with a root mean square of 2.68. On their own k-mesh, these sums have 0.74 states per eV and atom at the Fermi level.", "The resistivity times λ is 12.5 × 10⁻¹⁶ Ω m² along a, 29.2 along b and 38.2 along c, with a harmonic mean of 21.4."]}, "run_times": {"this_property": ["r²SCAN single point with band energies, 4 runs (4 atoms, 480 k-points): from 19 s (bands at 140 k-points) to 36 s (bands at 320 k-points) on 4 vCPUs (Intel Xeon), summing to 1.8 min.", "r²SCAN single point with band energies (4 atoms, 480 k-points, bands at 913 k-points): 7 s on 16 vCPUs (AMD EPYC).", "BoltzTraP2, band interpolation and Boltzmann transport, 3 runs (4 atoms, 5 bands): from 4 s (140 irreducible k-points) to 6 s (913 irreducible k-points) on 4 vCPUs (AMD EPYC), summing to 14 s.", "Together these used 9.9 vCPU-minutes."]}}